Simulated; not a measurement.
{"formula": "Zr6PtSi2", "space_group": "P-62m", "property": "relaxed structure and formation energy", "method": {"name": "r²SCAN", "program": "dft", "known_error": "On alloys and other crystals with few anions or none in our tests, it missed measured formation enthalpies by 0.05 eV per atom and volumes by 1.5% on average. Its competing phases and elements may have used any of our builds. Put on one zero, their energies agreed within 0.13 meV per atom in nine of ten, but about one magnetic run in fifty ended in another state."}, "notes": ["A learned potential took the relaxation's first steps, and DFT finished it. No distortion of lower symmetry was looked for, except any that an order of spins or orbitals brings, so the crystal may be unstable against one.", "The values with spin–orbit coupling rest on a further run, with no atom moved. All the others leave it out.", "The hull is built from a list of measured and predicted phases of these elements, in the same method. Most of those were relaxed by a learned potential and then loosely by DFT, which in a few left the potential's cell as it was.", "In our tests the cohesive energies of 22 transition metals missed by 0.4 eV per atom on average, and a compound carries its elements' errors in proportion.", "The states at the Fermi level are averaged over about 0.1 eV.", "A label such as Zr1 counts that element's sites, in the structure's order.", "The formation energy is relative to ω-Zr (lower in r²SCAN than its usual form), fcc Pt and diamond Si.", "Our list of phases has no other structure of this formula, so none was compared."], "structure": {"cell": {"a": 7.583, "c": 3.623}, "sites": [["Zr", "3f", 0.4122, 0, 0], ["Zr", "3g", 0.7361, 0, 0.5], ["Pt", "1a", 0, 0, 0], ["Si", "2d", "1/3", "2/3", 0.5]], "relaxed_in": "r²SCAN", "before_relaxation": {"source": "a calculated one from the Alexandria database", "space_group": "P-62m", "cell": {"a": 7.588, "c": 3.635}, "sites": [["Zr", "3f", 0.4121, 0, 0], ["Zr", "3g", 0.7342, 0, 0.5], ["Pt", "1a", 0, 0, 0], ["Si", "2d", "1/3", "2/3", 0.5]]}}, "values": {"formation_energy_eV_per_atom": -0.748, "energy_above_hull_meV_per_atom": 78, "cohesive_energy_eV_per_atom": 6.21, "band_gap_eV": 0.0, "states_at_fermi_level_per_eV_per_atom": 0.86, "unenhanced_sommerfeld_coefficient_mJ_per_K2_per_mol_of_atoms": 2.03, "density_g_per_cm3": 7.35, "volume_Å3_per_atom": 20.04, "magnetic_order": "none", "formation_energy_with_spin_orbit_eV_per_atom": -0.752, "band_gap_with_spin_orbit_eV": 0.0, "states_at_fermi_level_with_spin_orbit_per_eV_per_atom": 0.84, "dimensions_of_bonding": 3, "is_polar": false, "nearest_neighbours_Å": {"Zr–Pt": 2.7, "Zr–Si": 2.83}, "neighbours": {"Zr1": "4 Si at 2.92 Å, 8 Zr (2 at 3.05, 4 at 3.29 and 2 at 3.62 Å) and 1 Pt at 3.13 Å", "Zr2": "2 Pt at 2.70 Å, 2 Si at 2.83 Å and 10 Zr at 3.05 to 3.62 Å", "Pt": "9 Zr (6 at 2.70 and 3 at 3.13 Å)", "Si": "9 Zr (3 at 2.83 and 6 at 2.92 Å)"}, "shortest_distances_of_other_pairs_Å": {"Pt–Pt": 3.62, "Si–Si": 3.62}, "lowest_mixture_of_other_formulas": [{"formula": "Zr2Si", "space_group": "I4/mcm", "share_of_atoms": 0.667, "formation_energy_eV_per_atom": -0.827, "structure_is_from": "the Materials Project"}, {"formula": "Zr2Pt", "space_group": "I4/mcm", "share_of_atoms": 0.333, "formation_energy_eV_per_atom": -0.825, "structure_is_by_analogy": true}], "energy_above_that_mixture_meV_per_atom": 78}, "notes_on_the_results": {"notes": ["No lower state came from starting with parallel or opposed spins."]}, "run_times": {"relaxation_and_ground_state": ["The learned potential PET-MAD, first guess at the structure, which DFT may not use (9 atoms): 19 s on 4 vCPUs (Intel Xeon).", "r²SCAN single point, 16 runs (9 atoms): from 8 s (250 k-points, light settings) to 40 s (250 k-points, spin-polarised, light settings) on 4 vCPUs (AMD EPYC), summing to 5.3 min.", "r²SCAN single point, 2 runs (18 atoms, spin-polarised, light settings): 16 s (5×5×5 k-mesh) and 26 s (180 k-points) on 16 vCPUs (AMD EPYC).", "r²SCAN relaxation (9 atoms, 250 k-points, 5 steps): 13 s on 4 vCPUs (AMD EPYC).", "r²SCAN single point with band energies (9 atoms, 297 k-points, bands at 132 k-points): 12 s on 16 vCPUs (AMD EPYC).", "r²SCAN single point with density of states (9 atoms, 128 k-points, 1,024-point k-mesh for the density of states): 20 s on 4 vCPUs (AMD EPYC).", "r²SCAN+SOC single point with density of states (9 atoms, 128 k-points, 1,024-point k-mesh for the density of states): 20 s on 16 vCPUs (AMD EPYC).", "Together these used 44 vCPU-minutes."]}}